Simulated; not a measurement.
{"formula": "SrCuAs", "space_group": "P6_3/mmc", "property": "Seebeck coefficient against doping and temperature", "of": {"carriers": "holes"}, "method": {"name": "Boltzmann equation at a constant relaxation time, on HSE06's bands with spin–orbit coupling, as our own script fitted them to its levels and r²SCAN's", "program": "The DFT code and BoltzTraP2 26.3.1", "known_error": "In our tests on five undoped semimetals at 300 K, it had the wrong sign in two, and missed the measured coefficients by 8 to 79 μV/K, while it gave another, Fe₂VAl, a false gap of about 1 eV. In later tests with the DFT code on ScAs and WSi₂, whose bands overlap by over 1 eV, it had the right signs, and missed their small coefficients by up to 7 μV/K. In our tests on 16 doped crystals with gaps under 1 eV in r²SCAN, it missed 66 measured coefficients by 20 μV/K in the median, and nine in ten by under 70. Our checks add no k-points between the lines that a note describes, so a value can occasionally be off by several times what they show, above all where many bands cross near an edge, as in a supercell."}, "notes": ["The undoped values hang on the gap, and the coefficient above all on the assumption that electrons and holes have the same relaxation time. At 300 K they hold only for a perfect crystal, since a real one's defects can outnumber so few carriers.", "Each mass is that of one parabolic band with as many holes and the same conductivity or Seebeck coefficient. Those are of the holes alone, and count the undoped crystal's own among them.", "The values without an axis are for grains of all orientations side by side.", "While one sign of carrier conducts, the coefficient depends on how the relaxation time changes with energy, and not on its length. The second set of values has scattering in proportion to the density of states, which in doped crystals missed measurements by more, nearly always falling short, and sometimes had the wrong sign.", "Doping only moves the Fermi level in the static crystal's bands, which is crude at 10²¹ per cm³. Phonon drag and polarons are left out, and whether the crystal can be so doped or so heated isn't calculated."], "caution": "The crystal's structure or ground state is in some doubt; see the notes after the results.", "structure": {"cell": {"a": 4.248, "c": 8.566}, "sites": [["Sr", "2a", 0, 0, 0], ["Cu", "2c", "1/3", "2/3", 0.25], ["As", "2d", "1/3", "2/3", 0.75]], "relaxed_in": "r²SCAN", "starting_structure": "a calculated one from the Materials Project"}, "values": {"net_doping_per_cm3": [1e+18, 1e+19, 1e+20, 1e+21], "seebeck_coefficient_microvolt_per_K": {"300 K": [299, 142, 64, null], "600 K": [366, 252, 116, null], "900 K": [173, 268, 158, null]}, "seebeck_coefficient_with_scattering_by_density_of_states_microvolt_per_K": {"300 K": [227, 67, 31, null], "600 K": [318, 154, 57, null], "900 K": [262, 207, 84, null]}, "seebeck_coefficient_by_axis_microvolt_per_K": {"a": {"300 K": [297, 141, 64, null], "600 K": [367, 252, 117, null], "900 K": [182, 271, 160, null]}, "c": {"300 K": [318, 154, 58, null], "600 K": [356, 254, 106, null], "900 K": [null, 239, 142, null]}}, "conductivity_over_relaxation_time_1e18_per_ohm_m_s": {"300 K": [0.14, 1.2, 10, null], "600 K": [0.14, 1.1, 9.9, null], "900 K": [0.65, 1.2, 9.5, null]}, "conductivity_over_relaxation_time_by_axis_1e18_per_ohm_m_s": {"a": {"300 K": [0.2, 1.7, 14, null], "600 K": [0.19, 1.5, 13, null], "900 K": [0.87, 1.7, 13, null]}, "c": {"300 K": [0.035, 0.34, 2.9, null], "600 K": [0.04, 0.31, 2.7, null], "900 K": [0.19, 0.35, 2.5, null]}}, "undoped_seebeck_coefficient_microvolt_per_K": {"300 K": 431, "600 K": 201, "900 K": 143}, "undoped_seebeck_coefficient_with_scattering_by_density_of_states_microvolt_per_K": {"300 K": 777, "600 K": 385, "900 K": 268}, "undoped_seebeck_coefficient_by_axis_microvolt_per_K": {"a": {"300 K": 432, "600 K": 208, "900 K": 153}, "c": {"300 K": 420, "600 K": null, "900 K": null}}, "undoped_conductivity_over_relaxation_time_1e18_per_ohm_m_s": {"300 K": 0.00025, "600 K": 0.07, "900 K": 0.61}, "undoped_conductivity_over_relaxation_time_by_axis_1e18_per_ohm_m_s": {"a": {"300 K": 0.00034, "600 K": 0.095, "900 K": 0.82}, "c": {"300 K": 6.1e-05, "600 K": 0.02, "900 K": 0.19}}, "undoped_carriers_of_each_sign_per_cm3": {"300 K": 1300000000000000.0, "600 K": 4.5e+17, "900 K": 4.4e+18}, "fermi_level_below_the_valence_band_top_eV": {"300 K": [-0.02, 0.06, 0.22, null], "600 K": [-0.11, 0.01, 0.21, null], "900 K": [-0.11, -0.04, 0.18, null]}, "conductivity_mass_in_electron_masses": {"300 K": [0.2, 0.23, 0.28, null], "600 K": [0.24, 0.25, 0.29, null], "900 K": [0.27, 0.27, 0.3, null]}, "seebeck_mass_in_electron_masses": {"300 K": [0.22, 0.26, 0.47, null], "600 K": [0.32, 0.35, 0.47, null], "900 K": [0.4, 0.41, 0.48, null]}, "highest_power_factor_over_relaxation_time_1e10_W_per_m_K2_s": {"300 K": 4.2, "600 K": 13, "900 K": 25}, "doping_at_that_power_factor_per_cm3": {"300 K": 8e+19, "600 K": 1e+20, "900 K": 2e+20}, "seebeck_coefficient_at_that_power_factor_microvolt_per_K": {"300 K": 72, "600 K": 108, "900 K": 124}, "with_a_coefficient_of_at_least_100_microvolt_per_K": {"highest_power_factor_over_relaxation_time_1e10_W_per_m_K2_s": {"300 K": 3.5}, "doping_at_that_power_factor_per_cm3": {"300 K": 3e+19}, "seebeck_coefficient_at_that_power_factor_microvolt_per_K": {"300 K": 100}}, "gap_of_these_bands_eV": 0.49}, "ground_state": {"method": "r²SCAN", "program": "dft", "energy_above_hull_meV_per_atom": 0, "magnetic_order": "none"}, "notes_on_the_results": {"notes": ["The bands are r²SCAN's, corrected by a fit to HSE06's own levels at 67 k-points. Near the edges the fit misses a point that is left out of it by about 4 meV, on average.", "The bands have a gap of 0.49 eV, against a gap of 0.07 eV in r²SCAN with spin–orbit coupling. HSE06 was made self-consistent on a thin k-mesh, which can widen a narrow gap by about 0.05 eV.", "Within 0.3 eV of their top, the valence bands have maxima at Γ (one valley) and at Γ (one valley, 0.11 eV lower).", "The sums count the calculated bands' states within 1.2 eV of the band edges, with BoltzTraP2's limit on the Fermi function's argument (fd._FD_XMAX) set to 60. For the second set, our script finds the mean squared velocity at each energy in bins of 0.005 meV, on up to eight randomly shifted k-meshes.", "BoltzTraP2 interpolated the bands from 218 k-points that symmetry leaves distinct, and misses further points near the edges by about 1 meV. The crystal's lattice planes lie up to 8.6 Å apart, so each k-point near a band edge was put on a line of 20 across the zone, at right angles to those planes. As a check, the sums were repeated with lines of half as many, and with a Fourier series that is smoother from one line to the next, each time with other random shifts. That changes the given tables of Seebeck coefficients and conductivities by 3% or less, with a coefficient's size taken as at least 86 μV/K and at most 500. Any that it changes by over 5%, or doesn't give, is null, as is an axis's coefficient wherever its conductivity is. So is any mass or power factor that rests on one, or itself changes by over 10%, or whose best doping isn't settled.", "The undoped crystal's own electrons and holes change the coefficient by 10 μV/K or more up to 10¹⁸ per cm³ at 600 K and up to 10¹⁹ at 900 K, and the second set's often at heavier doping and lower temperature too. Those values hang on the gap, and on giving electrons and holes the same relaxation time.", "A Seebeck coefficient is also null where the Fermi level would lie over 0.5 eV beyond the gap, which wasn't calculated.", "The highest power factor is sought among the dopings of 10¹⁷ to 10²¹ per cm³ that give the coefficient the carriers' own sign, and leave the Fermi level within 0.5 eV of the gap. At 300 K its coefficient is under 100 μV/K in size, so the carriers' own conduction of heat would leave a poor thermoelectric.", "The remaining notes are on the crystal's structure and ground state.", "In r²SCAN, a gap as narrow as this crystal's is often half the real one, or less."]}, "run_times": {"this_property": ["r²SCAN+SOC single point with band energies, 4 runs (6 atoms, 196 k-points): from 9 s (bands at 27 k-points) to 21 s (bands at 91 k-points) on 16 vCPUs, summing to 58 s.", "r²SCAN+SOC single point with band energies, 2 runs (6 atoms, 196 k-points): 13 s (bands at 6 k-points) and 18 s (bands at 8 k-points) on 4 vCPUs (AMD EPYC).", "Gaussian-process model of a hybrid's correction to the bands, 4 runs: 1 s each on 4 vCPUs, summing to 4 s.", "HSE06+SOC single point with band energies, 3 runs (6 atoms, 32 k-points, light settings): from 59 s (bands at 18 k-points) to 69 s (bands at 23 k-points) on 16 vCPUs (AMD EPYC), summing to 3.2 min.", "BoltzTraP2, band interpolation and Boltzmann transport, 3 runs (6 atoms, 6 bands): from 10 s (218 irreducible k-points) to 12 s (148 irreducible k-points) on 4 vCPUs (AMD EPYC), summing to 32 s.", "BoltzTraP2, band interpolation and search for valleys (6 atoms, 6 bands, 109 irreducible k-points): 3 s on 4 vCPUs (AMD EPYC).", "Together these used 71 vCPU-minutes."]}}